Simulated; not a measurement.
{"formula": "HgIn5Br6", "space_group": "C2/m", "property": "magnetic ground state among collinear orders", "method": {"name": "r²SCAN+rVV10", "program": "dft", "known_error": "On insulators without a U in our tests, it told rightly whether a magnet has a net moment or is an antiferromagnet in 124 of 135, missed measured ordered moments by 0.4 μB on average, and gave an order to 9 of 22 that really have none. Its competing phases and elements may have used any of our builds. Put on one zero, their energies agreed within 0.13 meV per atom in nine of ten, but about one magnetic run in fifty ended in another state."}, "notes": ["The moments are spins alone, and a site's is that within a sphere whose radius is about 0.4 of its atom's shortest bond.", "A label such as In1 counts that element's sites, in the structure's order.", "The values with spin–orbit coupling rest on a further run, with no atom moved and the spins started along c. All the others leave it out."], "caution": "Some of these results are doubtful; see the notes after them.", "structure": {"cell": {"a": 8.8, "b": 11.915, "c": 7.488, "beta": 103.03}, "sites": [["Hg", "2a", 0, 0, 0], ["In", "2d", 0, 0.5, 0.5], ["In", "4g", 0, 0.2917, 0], ["In", "4h", 0, 0.1381, 0.5], ["Br", "4i", 0.3234, 0, 0.7854], ["Br", "8j", 0.2043, 0.3306, 0.7033]], "relaxed_in": "r²SCAN+rVV10", "starting_structure": "a calculated one from the Alexandria database"}, "values": {"magnetic_order": "antiferromagnetic", "kind_of_order_is_decided_in_this_method": true, "net_moment_μB_per_formula_unit": 0.0, "site_moments_μB": {"In1": [0.25, -0.25], "Br1": [0.05, -0.05], "Br2": [0.04, -0.04]}, "with_spin_orbit": {"sizes_of_spin_moments_μB": {"In": {"from": 0.0, "to": 0.25}}}, "without_it_on_the_same_k_points": {"sizes_of_spin_moments_μB": {"In": {"from": 0.0, "to": 0.25}}}, "list_of_orders": [{"order": "spins opposed in all of the In1–In1 pairs at 7.40 Å and all at 7.48 Å", "energy_meV_per_magnetic_atom": -25}, {"order": "spins opposed in half of the In1–In1 pairs at 7.40 Å and none at 7.48 Å", "energy_meV_per_magnetic_atom": -25}, {"order": "the ground state's order (spins opposed in none of the In1–In1 pairs at 7.40 Å and all at 7.48 Å)", "energy_meV_per_magnetic_atom": -25}, {"order": "parallel spins (0.1 μB on In)", "energy_meV_per_magnetic_atom": 0}]}, "ground_state": {"method": "r²SCAN+rVV10", "program": "dft", "energy_above_hull_meV_per_atom": 93}, "notes_on_the_results": {"notes": ["By their coarse meshes of k-points, the list's energies can be several meV off.", "Spins are parallel out to 7.41 Å, and opposed in all of the In1–In1 pairs at 7.49 Å and in none at 8.80 Å. The spins form alternating (001) layers, 7.3 Å apart.", "This is the lowest state found from seven collinear starts. The list's distances and energies, per magnetic atom, are from rougher runs with fewer k-points, on the structure relaxed from parallel spins. With the two compared states relaxed and with the full k-points, this state lies 24 meV per magnetic atom below the state without moments. The order that is lowest in the list has no final run to set against this one, so the pattern of the opposed spins is in doubt. The atoms that count as magnetic here are 1/5 of the In.", "In r²SCAN+rVV10, a gap as narrow as this crystal's is often half the real one, or less."]}}